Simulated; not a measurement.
{"material": "amorphous Zn₈₀Sn₂₀ oxide", "nominal_atomic_percent": {"O": 54.55, "Sn": 9.09, "Zn": 36.36}, "how_its_cells_were_made": "The learned potential PET-MAD-S 1.6 cooled 6 melts of about 99 atoms (starting temperature 3000 to 3600 K) at 70 to 220 K/ps, with its pressure corrected to DFT's, to 45% of their starting temperature, and then to 300 K in a few ps. VASP, in r²SCAN+rVV10 without spin, then relaxed each glass's atoms and volume at 0 K. Springs kept the hot anions from pairing. So fast a quench leaves more disorder than a real glass has, and the composition may really crystallise or unmix.", "cell": "Number 3 of 6. One cell's values scatter about the glass's.", "atoms_in_the_cell": {"O": 54, "Sn": 9, "Zn": 36}, "structure": {"method": "A learned potential's quench, last relaxed in r²SCAN+rVV10 by our DFT code.", "cubic_cell_side_angstrom": 10.702, "positions_angstrom": {"O": [[0.23, 5.36, 0.77], [9.12, 8.75, 5.48], [6.56, 2.33, 3.28], [9.03, 0.99, 3.73], [1.74, 8.21, 1.03], [3.84, 3.11, 8.36], [4.94, 7.25, 4.19], [8.69, 3.16, 6.03], [2.9, 0.67, 10.42], [0.7, 3.03, 9.4], [2.8, 0.25, 3.14], [10.42, 0.56, 10.43], [3.18, 8.45, 9.11], [4.07, 1.28, 5.5], [5.84, 3.38, 10.7], [6.18, 8.16, 7.14], [7.81, 2.05, 9.0], [10.2, 7.19, 3.11], [7.48, 9.91, 9.34], [2.0, 0.62, 7.51], [8.64, 4.52, 10.1], [8.52, 6.96, 8.43], [0.8, 9.78, 4.85], [6.66, 0.45, 6.42], [9.9, 0.92, 6.88], [10.22, 6.06, 5.64], [9.5, 7.84, 0.17], [2.97, 3.28, 0.46], [5.01, 0.65, 8.67], [3.61, 9.38, 5.83], [7.32, 7.34, 2.38], [2.97, 5.94, 1.03], [1.62, 7.48, 6.48], [5.69, 3.38, 6.01], [1.15, 4.85, 3.3], [8.45, 2.14, 0.88], [8.02, 10.32, 1.47], [3.43, 5.52, 5.95], [0.86, 6.01, 8.92], [2.02, 7.62, 3.8], [8.72, 4.19, 2.91], [5.49, 0.9, 0.73], [0.52, 2.19, 1.84], [1.33, 3.8, 6.52], [5.68, 10.17, 3.52], [4.51, 8.82, 1.47], [0.13, 9.1, 8.83], [7.52, 5.98, 5.17], [5.39, 6.83, 10.23], [6.29, 5.1, 7.95], [1.18, 1.81, 4.78], [3.47, 3.41, 3.44], [5.79, 4.97, 2.2], [10.58, 9.73, 2.09]], "Sn": [[9.74, 6.12, 9.88], [3.64, 7.68, 0.18], [4.34, 2.13, 10.15], [1.27, 6.51, 2.17], [0.17, 7.84, 5.01], [2.33, 0.29, 5.44], [3.4, 7.44, 5.37], [7.28, 0.73, 10.56], [9.74, 0.8, 1.79]], "Zn": [[6.21, 5.86, 3.83], [8.06, 1.55, 7.11], [0.18, 0.27, 8.37], [9.52, 2.74, 9.85], [3.98, 4.36, 1.78], [1.68, 9.45, 2.78], [7.3, 4.49, 6.39], [10.58, 2.62, 5.98], [2.08, 2.1, 3.03], [2.01, 2.63, 7.9], [6.4, 6.4, 1.02], [9.69, 10.6, 5.22], [8.92, 8.36, 1.99], [4.99, 2.65, 4.34], [1.51, 7.87, 8.36], [7.17, 0.49, 3.1], [4.56, 4.57, 7.16], [8.21, 2.8, 4.21], [10.46, 3.97, 2.18], [5.78, 8.39, 2.87], [6.96, 3.94, 9.29], [9.14, 5.68, 4.06], [2.29, 4.27, 4.81], [4.36, 10.68, 2.01], [6.42, 6.93, 8.59], [8.92, 8.76, 9.08], [0.78, 5.56, 6.99], [1.39, 1.75, 0.08], [6.21, 9.91, 7.89], [3.26, 10.37, 8.77], [0.32, 9.26, 0.12], [5.28, 10.31, 5.35], [7.78, 7.61, 6.23], [7.0, 3.44, 1.7], [5.13, 1.83, 7.08], [1.72, 4.58, 10.31]]}}, "density": {"method": "The volume that VASP's r²SCAN+rVV10 gave after the learned potential's quench.", "known_error": "It was 4% from the measured density (root mean square) in 45 oxide glasses and dense films.", "g_per_cm3": 5.81}, "thermal_conductivity": {"method": "Calculated by the harmonic theory of Allen and Feldman, in r²SCAN+rVV10 without spin, by our plane-wave PAW DFT code. That relaxed the cell's atoms again at its volume, to 0.003 eV/Å, and found its force constants by perturbation theory, at 500 eV and Γ. They were interpolated to 4×4×4 wavevectors, with the long-ranged forces of the Born charges. A mode's diffusivity sums its couplings to the others by the heat flux, and we gave that sum's delta function a Gaussian's standard deviation of 0.94 meV, which is four spacings of the lower half of the modes. The modes have Bose–Einstein statistics, and the structure is frozen at every temperature. Anharmonicity, the long free paths of sound waves, any electrons' heat and a film's interfaces are left out.", "known_error": "It usually reads low, and it failed its check on films. For about 55 bulk oxide glasses at room temperature, it gave a median 0.8 of the measured value, and 0.65 to 1.1 for eight in ten. About a quarter of those were measured as diffusivities, which we multiplied by our own heat capacities. For 19 oxide and nitride films the median was 0.8 too, but that range was 0.5 to 1.6, and it predicted the changes between one laboratory's films no better than assuming none. In–Zn and In–Ga–Zn oxides read 0.45 to 0.75, and no oxide of Hf or Zr could be checked. Other temperatures are nearly unchecked, and the cold values can be much lower still, as Si₃N₄'s was at 100 K.", "at_300_k_w_per_m_k": 0.753, "along_x_y_and_z_at_300_k_w_per_m_k": [0.763, 0.786, 0.709], "by_temperature_w_per_m_k": {"100 K": 0.446, "150 K": 0.57, "200 K": 0.655, "250 K": 0.713, "300 K": 0.753, "400 K": 0.801, "500 K": 0.827, "600 K": 0.842}}, "dielectric_response": {"method": "Perturbation theory in r²SCAN+rVV10 by our DFT code, on a shifted 2×2×2 mesh, with the ions' part from the harmonic modes at Γ. One soft mode can dominate that part in a cell.", "known_error": "These weren't themselves checked against measurements. In 356 oxide cells both constants were a median 2% above those of a method in VASP, whose static constant erred by about 25% against measured oxides. That one was 1.6 to 1.8 times too high for five of nine films with much La or Zr, and only 0.4 to 0.6 of the four highest measured constants, those of Nb₂O₅, SrTa₂O₆, LaLuO₃ and a bismuth borate.", "electronic_dielectric_constant": 4.25, "static_dielectric_constant": 13.2, "mean_born_charges_e": {"O": -2.05, "Sn": 3.84, "Zn": 2.11}}, "notes_on_the_results": {"remarks": ["2 of the 6 melts showed Bragg peaks at first, and ended amorphous only when cooled again, faster."]}, "run_times": ["r²SCAN+rVV10 relaxation, perturbation theory with a field and Allen–Feldman sums in our DFT code (99 atoms): 673 s on 16 vCPUs (AMD EPYC)."]}